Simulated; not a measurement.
{"formula": "Ca2B5O9Br", "space_group": "Pnn2", "property": "spin–orbit splittings at the band edges", "method": {"name": "r²SCAN with spin–orbit coupling", "program": "dft", "known_error": "In our tests on 11 semiconductors with no atom heavier than tellurium, r²SCAN's split-off energies were typically 5% under the measured ones (in Carrier and Wei, arXiv:cond-mat/0403409), while its gaps are usually too narrow, and its spin splittings have had only one test against measurement (Sakano et al., arXiv:1205.3005)."}, "notes": ["The bands, and so the gap, were made self-consistent with spin–orbit coupling, with no atom moved.", "Coordinates of k are in the reciprocal axes of the conventional cell.", "The remaining notes are on the crystal's structure and ground state.", "The gap in r²SCAN is typically 20 to 30% too narrow, by our tests."], "structure": {"cell": {"a": 11.272, "b": 11.417, "c": 6.269}, "sites": [["Ca", "4c", 0.0364, 0.2476, 0], ["Ca", "4c", 0.2456, 0.4662, 0.332], ["B", "4c", 0.0159, 0.7672, 0.4555], ["B", "4c", 0.1812, 0.7269, 0.6917], ["B", "4c", 0.2067, 0.1916, 0.5182], ["B", "4c", 0.2244, 0.8053, 0.3318], ["B", "4c", 0.2465, 0.5265, 0.7909], ["O", "4c", 0.0516, 0.7396, 0.6562], ["O", "4c", 0.0961, 0.7859, 0.2958], ["O", "4c", 0.0996, 0.2287, 0.3954], ["O", "4c", 0.1951, 0.7523, 0.9146], ["O", "4c", 0.2023, 0.2111, 0.7447], ["O", "4c", 0.2169, 0.6062, 0.6348], ["O", "4c", 0.2197, 0.0613, 0.4897], ["O", "4c", 0.2399, 0.4138, 0.7229], ["O", "4c", 0.2486, 0.8119, 0.5619], ["Br", "2a", 0, 0, 0.9242], ["Br", "2b", 0, 0.5, 0.1584]], "relaxed_in": "r²SCAN", "starting_structure": "a measured one from the Crystallography Open Database"}, "values": {"r²SCAN_gap_without_the_coupling_eV": 5.9, "r²SCAN_gap_with_the_coupling_eV": 5.9, "valence_top_at": "zone-boundary point k = (0.5, 0.5, 0.5)", "conduction_bottom_at": "Γ", "valence_spin_splitting_meV": 0, "valence_spin_splitting_coefficient_α_eV_Å": "under 0.05", "conduction_spin_splitting_meV": 0, "conduction_spin_splitting_coefficient_α_eV_Å": "under 0.05"}, "ground_state": {"method": "r²SCAN", "program": "dft", "energy_above_hull_meV_per_atom": 0, "magnetic_order": "none"}, "notes_on_the_results": {"notes": ["Without the coupling, neither edge is a threefold level that lies clear of the other bands, so no split-off energy is given.", "Spins at the valence edge: the band's two branches lie within 1 meV of each other. Near the zone-boundary point k = (0.5, 0.5, 0.5) they have no splitting that is linear in k, or one with a coefficient under 0.05 eV Å. The fit gives about 0.005, which is too small to be resolved here.", "Spins at the conduction edge: the band's two branches lie within 1 meV of each other. Near Γ they have no splitting that is linear in k, or one with a coefficient under 0.05 eV Å."]}, "run_times": {"this_property": ["r²SCAN+SOC single point with band energies (68 atoms, 12 k-points, with a search for the band edges over many further k-points): 8.8 min on 16 vCPUs (AMD EPYC)."]}}